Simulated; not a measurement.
{"formula": "MgFeTi(PO4)3", "space_group": "R3c", "property": "band gap", "method": {"name": "HSE06, without phonons or spin–orbit coupling", "program": "dft", "known_error": "In our tests on 44 magnetic insulators of 3d metals, HSE06 missed the measured gap, mostly an edge of absorption, by 0.7 eV on average, and was usually too wide."}, "notes": ["Excitations within a partly filled d shell can absorb light far below this gap.", "The remaining notes are on the crystal's structure and ground state.", "r²SCAN+U can choose the wrong magnetic order, or give one to a crystal that really has none."], "structure": {"cell": {"a": 8.553, "c": 20.486}, "sites": [["Mg", "6a", 0, 0, 0.0004], ["Fe", "6a", 0, 0, 0.1425], ["Ti", "6a", 0, 0, 0.3541], ["P", "18b", 0.0383, 0.3702, 0.4139], ["O", "18b", 0.0032, 0.1913, 0.8085], ["O", "18b", 0.0175, 0.1809, 0.4237], ["O", "18b", 0.1447, 0.463, 0.3535], ["O", "18b", 0.166, 0.4824, 0.7397]], "relaxed_in": "r²SCAN+U (U = 2.5 eV on Fe and 1.4 eV on Ti)", "starting_structure": "a calculated one from the Materials Project"}, "values": {"band_gap_eV": 4.13, "gap_type": "direct", "valence_top_at": "Γ", "conduction_bottom_at": "Γ", "least_direct_gap_eV": 4.13, "sizes_of_the_largest_moments_within_atomic_spheres_μB": {"Fe": 4.04}}, "ground_state": {"method": "r²SCAN+U", "program": "dft", "energy_above_hull_meV_per_atom": 3, "band_gap_eV": 2.97, "magnetic_order": "antiferromagnetic"}, "run_times": {"this_property": ["HSE06 single point with band energies (36 atoms, 16 k-points, bands at 2 k-points, spin-polarised): 1.7 min on 16 vCPUs (AMD EPYC)."]}}